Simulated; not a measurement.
{"formula": "Zr2Cu", "space_group": "I4/mmm", "property": "dilute substitutional solute", "of": {"solute": "Mn"}, "method": {"name": "r²SCAN supercell, relaxed in a fixed cell and corrected for its strain", "program": "dft", "known_error": "In pure non-magnetic metals, plain r²SCAN missed 22 measured heats of solution by 0.13 eV on average and up to 0.5, 32 changes of volume by 0.6 Å³ and up to 3.8, with transition metals' the worst, and 18 bindings with a vacancy by 0.07 eV and up to 0.2, and all three heats at saturation were 0.3 to 0.7 eV too high; no compound was checked."}, "notes": ["One atom of Mn took the place of one of Cu or Zr in a supercell of 54 atoms that repeats every 9.7 Å, and the atoms were relaxed in the fixed cell. Each of two unlike sites was calculated."], "caution": "The crystal's structure or ground state is in some doubt; see the notes after the results.", "structure": {"cell": {"a": 3.218, "c": 11.191}, "sites": [["Zr", "4e", 0, 0, 0.3463], ["Cu", "2a", 0, 0, 0]], "relaxed_in": "r²SCAN", "starting_structure": "a measured one from the Crystallography Open Database"}, "values": {"replaces": "Cu", "heat_of_solution_from_its_element_eV": 0.42, "chemical_potential_of_the_replaced_atom_for_that_heat_from_its_element_eV": -0.38, "heat_of_solution_at_saturation_eV": 0.68, "change_of_volume_Å3_per_solute_atom": 2.7, "solute_moment_μB": 3.5}, "ground_state": {"method": "r²SCAN", "program": "dft", "energy_above_hull_meV_per_atom": 0, "magnetic_order": "none"}, "notes_on_the_results": {"notes": ["Its heat of solution on Cu is 0.42 eV, counted from antiferromagnetic δ-Mn (space group Im-3m, lower in r²SCAN than its usual form). That is for the growth of the host that favours the solute most, with a chemical potential, counted from the element at 0 K, of −0.38 eV for Cu, in equilibrium with elemental Zr. The heat would be 0.59 eV on Zr, in the growth that favours each. So those differences needn't be site preferences. The Mn prefers the site of Cu to that of Zr by 0.23 eV where the host is grown poorest in Cu, and the site of Cu to that of Zr by 0.06 eV where it is poorest in Zr. At saturation the heat on Cu is 0.68 eV, with chemical potentials, counted from the elements at 0 K, of −0.26 eV for Mn and −0.38 eV for Cu, in equilibrium with elemental Zr and solid ZrMn₂ from the Materials Project. The higher the heat at saturation, the less dissolves.", "With the Mn on Cu, relaxing moves the nearest atoms: 8 Zr by 0.03 Å outwards; 4 Cu by 0.07 Å inwards. The Mn stays on the site, and as nearest neighbours has 8 Zr at 2.88 Å and 4 Cu at 3.15 Å. By the cell's stress and the host's bulk modulus, each atom of Mn would swell the crystal by 2.7 Å³, or 14% of a mean atom's volume. The Mn has a moment of 3.53 μB. A real solute's may fluctuate or be screened, which this calculation can't show, and its size and heat depend on it. The cell has a net moment of 3.11 μB, along the solute's.", "On Zr the Mn would change the volume by −7.7 Å³, has a moment of 4.04 μB, and has 4 Cu at 2.74 Å and 8 Zr at 3.08 to 3.19 Å.", "No site between the atoms was calculated. Each cell was relaxed again after the Mn had been pushed 0.3 Å off its place, so that no symmetry could hold it. That gained no more than 0.02 eV. A lower form may still have been missed. Zero-point motion and the entropy of vibrations are left out.", "The remaining notes are on the crystal's structure and ground state.", "Learned potentials relaxed some other structures of this formula and put them higher, and DFT didn't calculate them, so one may still be lower."]}, "run_times": {"this_property": ["Choice of a supercell: 4 s on 16 vCPUs (AMD EPYC).", "r²SCAN single point, 3 runs (3 atoms, 2,700 k-points): 9 to 13 s each on 4 vCPUs (AMD EPYC), summing to 32 s.", "r²SCAN single point, 4 runs (54 atoms, spin-polarised): from 48 s (3×3×3 k-mesh) to 4.9 min (150 k-points) on 16 vCPUs (AMD EPYC), summing to 11 min.", "r²SCAN relaxation in a fixed cell, 8 runs (54 atoms, 3×3×3 k-mesh): from 27 s (4 steps) to 7.7 min (spin-polarised, 6 steps) on 16 vCPUs, summing to 18 min.", "Together these used 7.7 vCPU-hours.", "Its runs, timed or not, include those on the perfect crystal, but not any shared ones behind its elements' energies and its competing phases."]}}